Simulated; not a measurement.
{"step": "Al(CH3)2ClI* → Al(CH3)2I* + Cl*", "face": "η₂-CuAl(001)", "about": "Part of a network of reactions for the thermal atomic layer deposition of CuAl on itself. The slab was cut from the crystal at rev-vdW-DF2's lattice (a = 12.064, b = 4.085, c = 6.914 Å), and is 11.3 Å thick, with its lowest 70% of atoms held and Al and Cu outermost. That cell is monoclinic, with β = 124.9°. In rev-vdW-DF2 it had the lowest surface energy of 43 endings of 6 low-index faces that aren't polar, each in its smallest cell, at chemical potentials midway between those of the film's equilibria with its two neighbouring solids. In rev-vdW-DF2's tests of this slab with Cl, CO and an adatom, a finer k-mesh than the energies' moved an energy of adsorption by up to 0.02 eV (1.6%), a wider cell (where the site was the same) by 0.01 eV (1.1%), and more held layers by 0.05 eV (3.6%), where the percentages are of those energies' mean size. The film is taken to be this form of the crystal, though it may grow in another, or be amorphous.", "method": "Plane-wave PAW DFT in our DFT code. rev-vdW-DF2 made the structures and vibrations, from starts that learned potentials proposed, and r²SCAN+rVV10, optB88-vdW and RPBE are single points on those structures. optB88-vdW is close kin to rev-vdW-DF2, so their agreement shows little, and RPBE has no dispersion, so it binds large fragments too weakly. A star marks what is adsorbed. Each fragment is alone in its cell on a clean face, where a film that grows is crowded and rough. Energies are electronic, with no zero-point energy unless they say so. The slab is Al60Cu55, with its lowest 80 atoms held, in a cell of 1.23 nm² by 30 Å, with a dipole correction. Its k-mesh is 2×2 shifted for structures and 3×3 shifted for energies, which are extrapolated from a Gaussian smearing of 0.2 eV. Each energy had a search for lower electronic states. rev-vdW-DF2's also tested for a magnet, and the other methods have spin only where it found one. Wavenumbers are with the slab held still, so by the reduced mass the stretch of a bond to one of its atoms is too low, by up to about half where that atom is much the lighter. Reactants and products are each at their lowest found, and apart, from runs that aren't among those timed here. Atoms count as bonded within 1.22 times the sum of their covalent radii plus 0.1 Å, and hollows of different stacking aren't told apart.", "search": "The learned potential PET-MAD began 18 scans and 40 guesses with the bonds half made, and refined the lowest, which it also tried at 24 other places. Another learned potential climbed from 32 copies of the lowest tops. DFT tried 3 of the lowest paths, and a lower one may exist. Moves between sites and conformers are taken to be faster than the step. One calculator jumped between all these structures, which is the likely cause of any warning on its trajectory's energy.", "known_errors": ["Against 15 barriers of small molecules on Ru, Rh, Ir and NiAl, derived from measurements (three are those of functionals that match molecular beams, one of them RPBE), the mean absolute error was 0.41 eV (46% of the mean size) in rev-vdW-DF2, 0.50 (55%) in r²SCAN+rVV10, 0.35 (39%) in optB88-vdW and 0.16 (18%) in RPBE. On average rev-vdW-DF2 put the 7 from the gas 0.56 eV (77%) too low, the 5 splittings on the surface 0.29 eV (31%) too low and the 3 recombinations 0.28 eV (22%) too high. In rev-vdW-DF2, 29 differences between them of over 0.2 eV (0.87 on average) were 58% off, and 86% had the right sign. So rev-vdW-DF2 missed our pass mark (0.2 eV and 25%, with differences under 50% off and 85% right in sign). RPBE met it. Trends between faces are barely tested. No measured case had a halogen, a precursor or a large ligand, or was on Mo or a silicide.", "In all 26 whole reactions that were checked against tabulated enthalpies (of metal halides, carbonyls and RuO₄), all four methods put the way from the gaseous precursor to the film too far uphill, by a mean 1.6 to 1.9 eV a molecule (47% to 57% of the mean size). Their spread doesn't show this error, and how it's shared among the steps is unknown.", "A random 162 steps were searched again on PET-MAD alone, about three times as hard and from another seed. In rev-vdW-DF2 its top was over 0.1 eV lower (about 14% of a typical barrier) in 24, and that much higher in 11. Only 10 of the lower ones were converged saddles that lead to the products, and those were at most 0.5 eV lower.", "As a test of the program alone, VASP made r²SCAN+rVV10 single points on the same structures for 1099 steps of smaller fragments without spin. Its barriers differed from our DFT code's by a mean 0.004 eV (0.6% of their mean size), and by at most 0.03."], "outcome": "The top is a saddle that was converged on DFT's forces, with a negative curvature along its mode. DFT relaxations from its two sides gave the structures before and after it. Those could stop at 0.05 eV/Å, so either may be a shelf and no true minimum.", "top_above_the_reactants_eV": {"rev-vdW-DF2": 0.62, "r²SCAN+rVV10": 0.67, "optB88-vdW": 0.65, "RPBE": 0.69, "range": "0.07 eV, 11% of their mean size (0.05 eV without RPBE)"}, "reaction_energy_eV": {"rev-vdW-DF2": -0.24, "r²SCAN+rVV10": -0.28, "optB88-vdW": -0.19, "RPBE": -0.11, "range": "0.17 eV, 83% of their mean size (0.09 eV without RPBE)", "signs": "agree"}, "rates": {"about": "By transition-state theory, at kT/h over the highest in free energy of the top and the two sides, with no tunnelling, diffusion or count of equivalent paths. Where two fragments meet, a constant is per site, and is to be multiplied by both coverages. The adsorbate's atoms vibrate harmonically on a rigid slab, with imaginary modes and those under 50 cm⁻¹ raised to that, which understates the entropy of what is loosely bound.", "°C": [200, 300, 400], "forward": {"rev-vdW-DF2_zero_point_change_to_the_top_eV": -0.02, "rev-vdW-DF2_prefactor_over_the_top_at_300_°C_per_s": "2.5e+12", "log10_rate_constant_per_s": {"rev-vdW-DF2": [6.0, 7.1, 7.9], "r²SCAN+rVV10": [5.5, 6.7, 7.6], "optB88-vdW": [5.7, 6.9, 7.7], "RPBE": [5.2, 6.5, 7.4], "range": [0.8, 0.6, 0.5], "range_without_RPBE": [0.5, 0.4, 0.3]}}, "backward": {"rev-vdW-DF2_zero_point_change_to_the_top_eV": 0.0, "rev-vdW-DF2_prefactor_over_the_top_at_300_°C_per_s": "5.8e+12", "log10_rate_constant_per_s": {"rev-vdW-DF2": [3.6, 5.2, 6.3], "r²SCAN+rVV10": [2.7, 4.5, 5.7], "optB88-vdW": [3.8, 5.4, 6.5], "RPBE": [4.2, 5.7, 6.7], "range": [1.5, 1.2, 1.0], "range_without_RPBE": [1.1, 0.9, 0.8]}}}, "in_rev-vdW-DF2": {"apart": {"Al(CH3)2ClI*": "Cl to 1 Al; I to 1 Al", "Al(CH3)2I*": "Al to 1 Al and 1 Cu; C to 1 Al; I to 1 Al", "Cl*": "Cl to 1 Al"}, "along_the_path": {"before": {"eV_against_the_top_on_the_structures_mesh": -0.6, "parting_Al1–Cl10_Å": 2.32, "bonded": "Cl to 1 Al; I to 1 Al"}, "top": {"eV_against_the_top_on_the_structures_mesh": 0.0, "parting_Al1–Cl10_Å": 2.81, "bonded": "Cl to 1 Al; I to 1 Al"}, "after": {"eV_against_the_top_on_the_structures_mesh": -0.82, "parting_Al1–Cl10_Å": 3.81, "bonded": "Al to 2 Al and 1 Cu; C to 1 Al; Cl to 1 Al; I to 1 Al"}}, "at_the_top": {"bonds_to_the_slab_Å": {"Cl10–Al(s)": [2.22], "I11–Al(s)": [2.77]}, "own_bonds_Å": {"Al1–C2": 1.99, "Al1–C6": 1.96, "Al1–Cl10": 2.81, "Al1–I11": 2.72}, "bader_charge_e": -0.96, "bader_charges_e": {"Al1": 2.08, "C2": -0.69, "C6": -0.7, "Cl10": -0.85, "I11": -0.75}, "work_function_eV": {"clean": 4.09, "with_it": 4.39}, "largest_move_of_a_slab_atom_Å": 0.23, "wavenumbers_cm-1": "115i 26 31 50 59 73 93 98 125 136 157 180 203 239 280 543 575 606 649 676 713 1131 1180 1382 1388 1399 1405 2885 2928 2949 2996 3006 3029", "structure_Å": "Al1 0.00 0.00 3.02; C2 -1.70 -1.02 2.85; H3 -1.59 -2.00 2.35; H4 -2.04 -1.20 3.88; H5 -2.50 -0.45 2.34; C6 0.90 -0.37 4.72; H7 1.57 0.43 5.05; H8 0.13 -0.54 5.50; H9 1.50 -1.30 4.65; Cl10 2.64 0.64 2.30; I11 -0.66 2.63 2.84; Al(s) 2.38 -0.06 0.20; Al(s) -1.09 1.98 0.19"}}, "run_times": ["a search for a fragment's poses with the learned potential PET-MAD (126 atoms): 1,134 s on 16 vCPUs (Intel Xeon).", "a search for a step's saddles with the learned potential PET-MAD (126 atoms): 4,690 s on 16 vCPUs (AMD EPYC).", "rev-vdW-DF2 search for a saddle and its ends in our DFT code, with the learned potential PET-MAD choosing the steps, 2 runs (126 atoms): 828 to 1,391 s each on 16 vCPUs (AMD EPYC, Intel Xeon).", "rev-vdW-DF2 relaxation of a slab in our DFT code (115 atoms): 109 s on 16 vCPUs (Intel Xeon).", "rev-vdW-DF2 single point on a slab in our DFT code, with a search for lower electronic states, 3 runs (115 to 126 atoms): 36 to 727 s each on 16 vCPUs (AMD EPYC, Intel Xeon).", "r²SCAN+rVV10 single point on a slab in our DFT code, with a search for lower electronic states, 2 runs (115 to 126 atoms): 228 to 493 s each on 16 vCPUs (AMD EPYC, Intel Xeon).", "optB88-vdW single point on a slab in our DFT code, with a search for lower electronic states, 2 runs (115 to 126 atoms): 128 to 135 s each on 16 vCPUs (Intel Xeon).", "RPBE single point on a slab in our DFT code, with a search for lower electronic states, 2 runs (115 to 126 atoms): 85 to 99 s each on 16 vCPUs (AMD EPYC, Intel Xeon).", "searches for saddles and their ends with a learned potential, and not DFT (126 atoms): 28 s on one shared H100.", "rev-vdW-DF2 force constants of an adsorbate by finite differences in our DFT code, 2 runs (126 atoms): 1,037 to 1,522 s each on 16 vCPUs (Intel Xeon)."]}